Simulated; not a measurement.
{"formula": "Na3OsO5", "space_group": "P3_121", "property": "band gap and magnetic moments under pressure", "method": {"name": "r²SCAN, from cells of slightly less and more volume with the shape and atoms relaxed, at 0 K", "program": "dft", "known_error": "In our tests of r²SCAN on nine mostly stiff crystals without moments, the gap's dE/d ln V was on average 1.0 eV from the measured one and its dE/dP 7 meV per GPa, though a soft crystal's error per GPa can be many times that, and those tests say nothing of a magnet's slopes."}, "notes": ["The slopes leave out spin–orbit coupling, which can change them.", "The remaining notes are on the crystal's structure and ground state.", "The magnetic orders were compared without spin–orbit coupling, which is strong on Os, and can change which is lowest.", "r²SCAN can choose the wrong magnetic order, or give one to a crystal that really has none."], "caution": "Some of these results are doubtful; see the notes after them.", "structure": {"cell": {"a": 5.514, "c": 13.358}, "sites": [["Na", "3a", 0.2721, 0, "1/3"], ["Na", "6c", 0.0964, 0.3843, 0.919], ["Os", "3b", 0.3903, 0, "5/6"], ["O", "3b", 0.7084, 0, "5/6"], ["O", "6c", 0.1622, 0.8395, 0.9403], ["O", "6c", 0.1712, 0.6601, 0.7688]], "relaxed_in": "r²SCAN", "starting_structure": "a calculated one from the Materials Project"}, "values": {"gap_slope_with_pressure_meV_per_GPa": -2.9, "gap_slope_with_log_volume_eV": 0.15, "least_direct_gap_slope_with_log_volume_eV": 0.15, "log_moment_slope_with_log_volume": 0.08, "hydrostatic_bulk_modulus_GPa": 50.2}, "ground_state": {"method": "r²SCAN", "program": "dft", "energy_above_hull_meV_per_atom": 0, "band_gap_eV": 0.7, "band_gap_with_spin_orbit_eV": 0.65, "magnetic_order": "antiferromagnetic"}, "notes_on_the_results": {"notes": ["With 2% less and more volume (steps of 0.02 in ln V), and the shape and atoms relaxed, in the same magnetic order, the pressure changes by +1.06 and −0.95 GPa, which is a bulk modulus of 50.2 GPa. Each 1% of volume changes a by 0.31% and c by 0.38%.", "The r²SCAN gap changes by −3 meV when squeezed and by +3 meV when stretched, so dE/d ln V is 0.15 eV and dE/dP is −2.9 meV per GPa.", "The least direct gap changes by −3 meV when squeezed and by +3 meV when stretched, so its dE/d ln V is 0.15 eV and its dE/dP is −3.0 meV per GPa.", "The integral of the spin density's size, which is 0.12 μB per atom, changes by −0.16% when squeezed and by +0.15% when stretched, so d ln m/d ln V is 0.08.", "A slope of under 1 eV in the volume is within the method's error, so even its sign is unsure.", "The remaining notes are on the crystal's structure and ground state.", "Without a U, the gap in r²SCAN of a compound with moments on an open d shell can be several times too narrow."]}, "run_times": {"this_property": ["r²SCAN relaxation in a fixed cell, 5 runs (54 atoms, 98 k-points, spin-polarised): from 51 s (1 step) to 2.0 min (6 steps) on 16 vCPUs (AMD EPYC), summing to 8.0 min.", "r²SCAN single point with band energies, 3 runs (54 atoms, 98 k-points, bands at 18 k-points, spin-polarised): 69 to 85 s each on 16 vCPUs (AMD EPYC), summing to 3.8 min.", "Together these used 3.1 vCPU-hours."]}}